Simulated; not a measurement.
{"formula": "Y2ScZnN", "space_group": "P4/mmm", "property": "plasma frequency and Fermi velocity", "method": {"name": "r²SCAN", "program": "The DFT code and BoltzTraP2 26.3.1", "known_error": "In our tests on 28 metals, its plasma frequencies missed the measured ones by 13% in the median and were mostly too high, most of all in the magnets Fe and FeSn, at 1.7 and 2.6 times the measured."}, "notes": ["BoltzTraP2 interpolated the bands from 200 irreducible k-points. The sums over the Fermi surface are at 300 K, without spin–orbit coupling. The plasma frequency is Drude's, unscreened. All electrons are taken to have one mean free path λ, which isn't calculated. Correlations that make electrons heavier are left out."], "values": {"plasma_frequency_eV": 2.11, "rms_fermi_velocity_1e5_m_per_s": 2.05, "resistivity_times_mean_free_path_1e-16_ohm_m2": 25.4, "lowest_plasma_frequency_eV": 2.0, "highest_plasma_frequency_eV": 2.33, "resistivity_times_mean_free_path_along_best_axis_1e-16_ohm_m2": 21.2, "resistivity_times_mean_free_path_along_worst_axis_1e-16_ohm_m2": 28.2}, "structure": {"cell": {"a": 4.798, "c": 4.356}, "sites": [["Y", "2e", 0, 0.5, 0.5], ["Sc", "1a", 0, 0, 0], ["Zn", "1c", 0.5, 0.5, 0], ["N", "1b", 0, 0, 0.5]], "relaxed_in": "r²SCAN", "starting_structure": "a calculated one from the Alexandria database"}, "ground_state": {"method": "r²SCAN", "program": "dft", "energy_above_hull_meV_per_atom": 63, "magnetic_order": "none"}, "notes_on_the_results": {"notes": ["The plasma frequency is 2.00 eV in the ab plane and 2.33 along c, with a root mean square of 2.11. On their own k-mesh, these sums have 0.82 states per eV and atom at the Fermi level.", "The resistivity times λ is 28.2 × 10⁻¹⁶ Ω m² in the ab plane and 21.2 along c, with a harmonic mean of 25.4."]}, "run_times": {"this_property": ["r²SCAN single point with band energies, 3 runs (5 atoms, 432 k-points): from 11 s (bands at 80 k-points) to 19 s (bands at 320 k-points) on 4 vCPUs (AMD EPYC), summing to 43 s.", "BoltzTraP2, band interpolation and Boltzmann transport, 2 runs (5 atoms, 5 bands): 3 s (80 irreducible k-points) and 4 s (200 irreducible k-points) on 4 vCPUs (AMD EPYC).", "Together these used 3.3 vCPU-minutes."]}}